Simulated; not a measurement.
{"formula": "Lu5Si3", "space_group": "P6_3/mcm", "property": "relaxed structure and ground state", "method": {"name": "B3LYP", "program": "dft", "in_general": "The crystal is relaxed with density functional theory in a plane-wave PAW code, using B3LYP, a hybrid functional that was fitted to molecules, with a fifth of exact exchange, with spin. DFT starts from a learned potential's guess (PET-MAD or PET-OMat) where that lies near the starting structure, and from the starting structure too where the guess goes far. A few collinear magnetic orders are tried wherever a moment survives, and the relaxation keeps the starting symmetry unless such an order lowers it. All this is at 0 K, for perfectly ordered crystals, without zero-point energy, spin–orbit coupling, a Hubbard U or long-range dispersion forces. Here r²SCAN relaxes each crystal first and searches its magnetic orders. B3LYP then relaxes it again on a coarser k-mesh, and its energy is corrected to the usual mesh by the change that r²SCAN shows between the two. In HSE06, where we tested it, that leaves an error of about 2 meV per atom in an insulator, and up to 20 in a metal. Where both functionals give a crystal no moments and a gap of over 0.15 eV, and r²SCAN shows that the coarser mesh displaces its structure, that is corrected in the same way."}, "notes": ["B3LYP began from r²SCAN's result, and ran on a coarser k-mesh. Its energy is corrected to the usual mesh by the change that r²SCAN shows between the two, which in a metal leaves it uncertain by 5 to 20 meV per atom."], "structure": {"cell": {"a": 8.273, "c": 6.256}, "sites": [["Lu", "4d", "1/3", "2/3", 0], ["Lu", "6g", 0.2413, 0, 0.25], ["Si", "6g", 0.6075, 0, 0.25]], "relaxed_in": "B3LYP", "starting_structure": "a measured one from the Crystallography Open Database", "before_relaxation": {"space_group": "P6_3/mcm", "cell": {"a": 8.2, "c": 6.142}, "sites": [["Lu", "4d", "1/3", "2/3", 0], ["Lu", "6g", 0.2412, 0, 0.25], ["Si", "6g", 0.6045, 0, 0.25]]}}, "values": {"volume_Å3_per_atom": 23.18, "density_g_per_cm3": 8.59, "formation_energy_eV_per_atom": -0.681, "band_gap_eV": 0.0, "magnetic_order": "none"}, "measured": ["Measured at an unlisted temperature: a = 8.200 Å and c = 6.142 Å (Zeitschrift für Naturforschung B 59, 969, 2004; COD 7222809). The relaxed volume is 3.7% larger. In the measured cell, the relaxed fractional coordinates put every atom within 0.03 Å of its measured place."], "notes_on_the_results": {"notes": ["Relaxed Lu₅Si₃: space group P6_3/mcm, 16 atoms in the primitive cell, 23.18 Å³ per atom, 8.59 g/cm³", "Neighbours: Lu1 has 6 Si at 2.99 Å and 8 Lu (2 at 3.13 and 6 at 3.57 Å). Lu2 has 5 Si (2 at 2.84, 1 at 3.03 and 2 at 3.37 Å) and 6 Lu (2 at 3.46 and 4 at 3.57 Å). Si has 9 Lu at 2.84 to 3.37 Å. The shortest Si–Si distance is 3.60 Å.", "Formation energy: −0.681 eV per atom, from hcp Lu (space group P6_3/mmc, ferromagnetic in the lowest state that our search found in B3LYP, unlike the real metal) and Si (space group Fd-3m).", "Magnetism: no moments. No lower state with moments came from a search in r²SCAN.", "r²SCAN had relaxed the crystal to 22.24 Å³ per atom.", "Band gap (B3LYP): none, so it is a metal."]}, "run_times": {"this_calculation": ["The learned potential PET-MAD, first guess at the structure, which DFT may not use (16 atoms): 11 s on 4 vCPUs (AMD EPYC).", "r²SCAN single point, 10 runs (16 atoms): from 13 s (36 k-points) to 56 s (150 k-points, spin-polarised, light settings) on 4 vCPUs (Intel Xeon), summing to 6.2 min.", "r²SCAN single point, 4 runs (spin-polarised, light settings): from 19 s (16 atoms, 150 k-points) to 65 s (32 atoms, 108 k-points) on 16 vCPUs, summing to 2.4 min.", "r²SCAN relaxation (16 atoms, 150 k-points, 5 steps): 10 s on 16 vCPUs (AMD EPYC).", "B3LYP relaxation (16 atoms, 36 k-points, 5 steps): 15 min on 16 vCPUs (Intel Xeon).", "Together these used 5.2 vCPU-hours."]}}